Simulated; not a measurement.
{"formula": "Bi2FeF8", "space_group": "C2/m", "property": "magnetic ground state among collinear orders", "method": {"name": "r²SCAN+U+rVV10 (U = 2.5 eV on Fe)", "program": "dft", "known_error": "On oxides and halides with a U in our tests, it told rightly whether a magnet has a net moment or is an antiferromagnet in 158 of 184, missed measured ordered moments by 0.3 μB on average, and gave an order to 10 of 11 that really have none. Its competing phases and elements may have used any of our builds. Put on one zero, their energies agreed within 0.13 meV per atom in nine of ten, but about one magnetic run in fifty ended in another state."}, "notes": ["The moments are spins alone, and a site's is that within a sphere whose radius is about 0.4 of its atom's shortest bond.", "The values with spin–orbit coupling rest on a further run, with no atom moved and the spins started along c. All the others leave it out.", "In our tests on five chlorides and bromides, the gap in r²SCAN with a U was up to 1.5 eV too narrow. We have tested no fluoride, whose gap may be several eV too narrow.", "With spin–orbit coupling a gap in r²SCAN+U+rVV10 is usually too narrow, so it needn't be nearer the real one than the gap without."], "caution": "Some of these results are doubtful; see the notes after them.", "structure": {"cell": {"a": 13.512, "b": 3.991, "c": 5.222, "beta": 111.87}, "sites": [["Bi", "4i", 0.3396, 0, 0.3418], ["Fe", "2a", 0, 0, 0], ["F", "4i", 0.0932, 0, 0.4172], ["F", "4i", 0.1501, 0, 0.947], ["F", "4i", 0.2883, 0, 0.7027], ["F", "4i", 0.4911, 0, 0.2335]], "relaxed_in": "r²SCAN+U+rVV10 (U = 2.5 eV on Fe)", "starting_structure": "a calculated one from the Alexandria database"}, "values": {"magnetic_order": "antiferromagnetic", "kind_of_order_is_decided_in_this_method": true, "net_moment_μB_per_formula_unit": 0.0, "site_moments_μB": {"Fe": [3.52, -3.52]}, "with_spin_orbit": {"sizes_of_spin_moments_μB": {"Fe": 3.52}}, "without_it_on_the_same_k_points": {"sizes_of_spin_moments_μB": {"Fe": 3.52}}, "list_of_orders": [{"order": "the ground state's order (spins opposed in all of the Fe–Fe pairs at 3.90 Å, all at 5.26 Å and half at 7.08 Å)", "energy_meV_per_magnetic_atom": -47}, {"order": "spins opposed in all of the Fe–Fe pairs at 3.90 Å, none at 5.26 Å and half at 7.08 Å", "energy_meV_per_magnetic_atom": -47}, {"order": "spins opposed in none of the Fe–Fe pairs at 3.90 Å, all at 5.26 Å and all at 7.08 Å", "energy_meV_per_magnetic_atom": -0.3}, {"order": "spins opposed in none of the Fe–Fe pairs at 3.90 Å, all at 5.26 Å and none at 7.08 Å", "energy_meV_per_magnetic_atom": -0.2}, {"order": "parallel spins", "energy_meV_per_magnetic_atom": 0}]}, "ground_state": {"method": "r²SCAN+U+rVV10", "program": "dft", "energy_above_hull_meV_per_atom": 50}, "notes_on_the_results": {"notes": ["By their coarse meshes of k-points, the list's energies can be several meV off.", "The crystal's relaxation moved far from the starting structure.", "The crystal's strongest bonds, judged by their lengths, formed layers before its relaxation, and now form a three-dimensional network.", "Another structure of this formula, one built by analogy with a form of FeSb₂F₈, in space group C2/m too but with its atoms arranged differently, lies 12 meV per atom below the crystal.", "Spins are opposed in all of the Fe–Fe pairs at 3.99 Å and in all at 5.22 Å. The spins form alternating (1 1 −1) layers, 3.2 Å apart.", "This is the lowest state found from 11 collinear starts. The list's distances and energies, per Fe, are from rougher runs with fewer k-points, on the structure relaxed from parallel spins. With the two compared states relaxed and with the full k-points, this state lies 129 meV per Fe below parallel spins. The list leaves out further states, from −0.2 up.", "This order ends lower than in the list, after a relaxation that strains the crystal by up to 2.6% and shifts atoms by up to 0.08 Å.", "The electrons with a U may settle in several states, and this is the lowest that a search found in this cell."]}}